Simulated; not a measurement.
{"formula": "CaTi2IrO8", "space_group": "Cmmm", "property": "Mössbauer parameters", "of": {"nucleus": "193Ir"}, "method": {"name": "r²SCAN", "program": "dft", "known_error": "These runs use the DFT code's usual PAW data, as the ground state did."}, "notes": ["The hyperfine field rests on the calculated magnetic order, leaves out its orbital and dipolar parts, which can be as large, and isn't given as a value. It has hardly been tested at this nucleus, and may be several times off.", "Spin–orbit coupling is left out, which can move the gradients at and beside Ir. In our tests it moved some heavy elements' by next to nothing, and Bi's in Bi₂Se₃ by over half.", "The gradients are those of the magnetic state, whose order, uneven filling of the orbitals or slight distortion can give a site a gradient or an asymmetry that the structure's symmetry forbids.", "The gradient at Ir depends on how its open d shell is filled, which spin–orbit coupling, left out here, can change. In our tests on four salts of Fe with nearly degenerate d orbitals, the splittings were mostly 1.6 to 3 times too large.", "The remaining notes are on the crystal's structure and ground state.", "The ground state's two gaps alone don't show whether spin–orbit coupling has inverted the bands.", "The magnetic orders were compared without spin–orbit coupling, which is strong on Ir, and can change which is lowest.", "r²SCAN can choose the wrong magnetic order, or give one to a crystal that really has none."], "caution": "The crystal's structure or ground state is in some doubt; see the notes after the results.", "structure": {"cell": {"a": 6.522, "b": 6.732, "c": 6.237}, "sites": [["Ca", "2a", 0, 0, 0], ["Ti", "4l", 0, 0.5, 0.2387], ["Ir", "2d", 0, 0, 0.5], ["O", "4i", 0, 0.3254, 0], ["O", "4j", 0, 0.2896, 0.5], ["O", "8o", 0.2107, 0, 0.2874]], "relaxed_in": "r²SCAN", "starting_structure": "a calculated one from the Alexandria database"}, "values": {"sites": {"Ir": {"isomer_shift_mm_per_s": 0.62, "quadrupole_splitting_mm_per_s": -1.86, "Vzz_1e21_V_per_m2": -11.4, "asymmetry": 0.57, "Vzz_axis": "along a", "contact_hyperfine_field_T": null}}}, "ground_state": {"method": "r²SCAN", "program": "dft", "energy_above_hull_meV_per_atom": 105, "magnetic_order": "antiferromagnetic"}, "notes_on_the_results": {"notes": ["The parameters are for atoms at rest. Velocities are for the γ ray of 73 keV. The splitting has the sign of eQVzz, for the ground level's tabulated quadrupole moment Q of +751 mb (Stone, IAEA, INDC(NDS)-0833, 2021).", "At Ir the calculation gives a contact hyperfine field of size 66.3 T.", "By Löwdin's projections in the DFT code, Ir's d orbitals hold 6.55 electrons, and dxy + dx²−y² − (dxz + dyz)/2 − dz² is 0.00, with z along the axis of Vzz. These counts move charge from anions to cations, so they compare only between sites with like neighbours, and to about 0.03 electron. A positive imbalance makes Vzz more positive, but uneven p orbitals, which aren't counted, often outweigh it.", "The isomer shift is against Ir metal, from the density at the nucleus by a straight line that is fitted to the measured shifts of 7 sites. So few sites make the known error itself unsure, and five of them are complex ions, which we calculated in salts of our own choice.", "The remaining notes are on the crystal's structure and ground state.", "Without a U, the gap in r²SCAN of a compound with moments on an open d shell can be several times too narrow."]}, "run_times": {"this_property": ["r²SCAN single point with electric field gradients (24 atoms, 384 k-points, spin-polarised): 34 s on 16 vCPUs (Intel Xeon).", "r²SCAN single point (24 atoms, 384 k-points, spin-polarised): 40 s on 16 vCPUs (AMD EPYC).", "Together these used 20 vCPU-minutes."]}}